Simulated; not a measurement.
{"formula": "MgMoO4", "space_group": "P2/c", "property": "point defect", "of": {"defect": "Cl on O's site", "site": ["O", "4g", 0.2836, 0.3931, 0.0591]}, "method": {"name": "r²SCAN supercell at one k-point, searched from several starting structures in PBEsol, relaxed in VASP, given its energies by single points in our DFT code, corrected for its size, and set against HSE06's band edges", "program": "VASP 6.6.1 for the supercells' structures, with our DFT code for their energies, our DFT code for the band edges and the permittivity, and pydefect 0.10.1 for the correction", "known_error": "Twenty donors' levels were 0.15 eV from measured ones on average, but the seven deeper than 0.1 eV were 0.4 off and the worst 1.4; formation energies were 0.5 eV off for Schottky and Frenkel pairs, nearly all in halides, and a like calculation of neutral oxygen vacancies was 0.8 eV off. All those tests but the oxygen vacancies' had VASP's energies for the supercells, and not our DFT code's. The cells weren't relaxed again in our DFT code, which would usually change the energies only slightly. A capture's relaxation and emission peak are more sensitive to that."}, "notes": ["Charges from +1 to −1 were calculated, in a supercell of 96 atoms whose images lie 11.0 Å apart. There, at one mean-value k-point, away from Γ, VASP relaxed eleven defect structures with PBEsol, and then, with r²SCAN, the best at each charge that the defect held. A relaxation stops, often at its first step in the second functional, once it is predicted to gain under 4 meV more in the first or 8 meV in the second, and that gain is counted. One that runs out of steps may have up to 50 meV left. The size correction (after Kumagai and Oba) uses a static permittivity of 11.3 to 19.8 by axis. Of two sites it is on the one that is lowest at a charge of +1, by 0.19 eV in PBEsol. Its other charges were started only there, and on another site its levels may differ.", "Only the nearest neighbours are listed, so longer bonds may be left out. In such a compound of Mo, HSE06's gap may be too wide as well as too narrow, and the levels' depths err with it. The edges' error also passes into the formation energies of charged states, and of those with a shallow or localised carrier.", "The remaining notes are on the crystal's structure and ground state.", "The gap in r²SCAN is typically 20 to 30% too narrow, by our tests."], "caution": "Some of these results are doubtful; see the notes after them.", "structure": {"cell": {"a": 4.691, "b": 5.701, "c": 4.884, "beta": 89.98}, "sites": [["Mg", "2e", 0, 0.177, 0.25], ["Mo", "2f", 0.5, 0.6895, 0.25], ["O", "4g", 0.2438, 0.1217, 0.5975], ["O", "4g", 0.2836, 0.3931, 0.0591]], "relaxed_in": "r²SCAN", "starting_structure": "a calculated one from the Materials Cloud three-dimensional crystals database, as copied in the data set Massive Atomic Diversity"}, "values": {"host_band_gap_eV": 3.95, "stable_charges": [1, 0], "further_charges_may_be_stable": true, "transition_levels": [{"charges": "+1/0", "above_valence_band_eV": 3.06, "below_conduction_band_eV": 0.89, "kind": "electron localised at the defect"}], "formation_energy_with_fermi_level_at_valence_band_top_eV": {"+1": -1.34, "0": 1.72}, "formation_energy_with_fermi_level_in_mid_gap_eV": 0.63, "growth_for_these_energies": {"favours_the_defect": "most", "chemical_potentials_from_elements_at_0_K_eV": {"Cl": -1.2, "O": -2.25}, "in_equilibrium_with": ["solid MgCl₂ from the Materials Project", "solid MoO₂ from the Materials Project"]}, "unpaired_electrons": {"+1": 0, "0": 1}, "capture_of_a_carrier": {"charge_before": 0, "captures": "hole", "zero_phonon_line_eV": 3.06, "relaxation_energy_eV": 0.77, "mean_phonon_energy_meV": 81, "huang_rhys_factor": 9.6, "classical_barrier_to_nonradiative_capture_eV": 1.69, "emission_peak_if_radiative_eV": 2.29, "emission_width_at_300_K_eV": 0.62}}, "ground_state": {"method": "r²SCAN", "program": "our DFT code", "energy_above_hull_meV_per_atom": 6, "magnetic_order": "none"}, "notes_on_the_results": {"notes": ["Aligned by the mean electrostatic potential, HSE06's valence-band top lies 0.74 eV below r²SCAN's, and its conduction-band bottom 0.29 eV above r²SCAN's, whose gap is 2.91 eV with the supercell's settings. Unless it is said below, a deep level stays put while those edges move, so its depth changes by that edge's shift.", "The formation energies and levels are from single points in our DFT code with r²SCAN, at the same k-point, on the structures that VASP relaxed: the perfect cell's and the defect's at charges of +1, 0 and −1, and also as the trapped electron distorts it. The elements' energies are our DFT code's too, as the chemical potentials are. The structures, the spins, the orbitals that decide which states count and the relaxation that follows a capture are VASP's. So are r²SCAN's own gap and band edges above, and the energy by which the perfect crystal traps a carrier, which therefore compares only roughly with the energies here.", "At the level (+1/0) the electron is localised on a single Mo (one with 1 Cl and 5 O neighbours). Its energy is taken from the orbital that it fills, in the distorted cell with that orbital empty, since r²SCAN would spread it out, and moves with the conduction-band bottom from r²SCAN to HSE06. It isn't known whether the defect can turn negative, since no starting structure put a second electron into the first one's distortion.", "At a charge of +1, it has 1 Mg at 2.27 Å, 2 Mo at 2.40 to 2.50 Å and 2 O at 2.71 Å, where O had 2 Mo at 1.88 to 2.18 Å, 1 Mg at 2.04 Å and 1 O at 2.44 Å, and lies 0.4 Å off the site. At a charge of 0 the defect has the localised electron. 68% of its orbital is on one Mo, with 11% on one O nearby. The Mo's 5 bonds to O, of 1.75 to 2.16 Å, lengthen by between 0.01 and 0.09 Å, and its bond to Cl, of 2.40 Å, hardly changes.", "At a charge of 0 the defect can capture a hole from the valence-band top, which frees 3.06 eV. The atoms then move, by 1.5 amu^½ Å in mass-weighted distance, and give 0.77 eV to phonons, so the emission peaks at 2.29 eV. Of that relaxation, 0.28 eV is the correction for the cell's size, mostly for the ions' polarisation beyond it. The motion and its forces are only those within the cell. By the forces that set off that motion, the phonons' mean energy is 81 meV, and so the Huang–Rhys factor is 9.6. That makes the band 0.59 eV wide at half its height in the cold, and 0.62 eV at 300 K. The two states' parabolas cross 1.7 eV up, which is the classical barrier to capture without light. Any error in HSE06's gap passes into these energies. Stiff modes rule the phonons' mean energy, so the Huang–Rhys factor is a lower bound. The hole is taken from its band's edge, though by this method it first traps itself in this crystal, by 0.63 eV, which would lower the zero-phonon line by as much. In our tests in GaN, this method's emission peaks were 0.15 to 0.9 eV too low.", "At a charge of −1 the extra electrons spread widely from each of the search's usual starting structures that settled in PBEsol, whose conduction band lies too low. A DX centre isn't ruled out.", "By this method an electron also traps itself in the perfect crystal, by 0.29 eV, so no more than the rest of its depth binds it to the defect.", "Cl₂ and O₂ are taken as no richer than at 1000 K and 1 bar, and all else is at 0 K. With the Fermi level less than 1.34 eV above the valence-band top its energy is below zero, so it would form until it had pushed the Fermi level back.", "The remaining notes are on the crystal's structure and ground state.", "The crystal lies 6 meV per atom above another structure of this formula, a measured one (COD 2300504) in space group C2/m."]}, "run_times": {"this_property": ["Our DFT code, r²SCAN single point, 6 runs: from 7 s (12 atoms, 72 k-points) to 71 s (96 atoms, 1 k-point) on 4 vCPUs, summing to 3.5 min.", "Our DFT code, HSE06 single point with band energies (12 atoms, 72 k-points, bands at 5 k-points): 58 s on 16 vCPUs (AMD EPYC).", "Our DFT code, r²SCAN single point with band energies, 2 runs (12 atoms, 160 k-points): 9 s (bands at 18 k-points) and 10 s (bands at 4 k-points) on 4 vCPUs.", "Our DFT code, r²SCAN DFPT Γ-point phonons, permittivity and Born charges with their ground state (12 atoms, 108 k-points, further k-points of its own for the field's response): 21 s on 16 vCPUs (Intel Xeon).", "pydefect, finite-size charge corrections, 19 runs: 2 to 4 s each on 4 vCPUs, summing to 50 s.", "Its runs, timed or not, include those on the perfect crystal, and any on an element, but not those behind its hull of competing phases."]}}